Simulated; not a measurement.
{"formula": "Mg2OsH4", "space_group": "Cmcm", "property": "relaxed structure and formation energy", "method": {"name": "r²SCAN", "program": "dft", "known_error": "On compounds other than oxides and halides in our tests, it missed measured formation enthalpies by 0.06 eV per atom and volumes by 1.6% on average. Its competing phases and elements may have used any of our builds. Put on one zero, their energies agreed within 0.13 meV per atom in nine of ten, but about one magnetic run in fifty ended in another state."}, "notes": ["A learned potential took the relaxation's first steps, and DFT finished it. No distortion of lower symmetry was looked for, except any that an order of spins or orbitals brings, so the crystal may be unstable against one.", "The values with spin–orbit coupling rest on a further run, with no atom moved. All the others leave it out.", "The hull is built from a list of measured and predicted phases of these elements, in the same method. Most of those were relaxed by a learned potential and then loosely by DFT, which in a few left the potential's cell as it was.", "In our tests the cohesive energies of 22 transition metals missed by 0.4 eV per atom on average, and a compound carries its elements' errors in proportion.", "The formation energy leaves out zero-point energy, which matters with so much hydrogen.", "A label such as H1 counts that element's sites, in the structure's order.", "The formation energy is relative to hcp Mg, hcp Os and H₂ molecules.", "Our list of phases has no other structure of this formula, so none was compared.", "The gap in r²SCAN is typically 20 to 30% too narrow, by our tests.", "With spin–orbit coupling a gap in r²SCAN is usually too narrow, so it needn't be nearer the real one than the gap without."], "values": {"formation_energy_eV_per_atom": -0.361, "energy_above_hull_meV_per_atom": 0, "cohesive_energy_eV_per_atom": 3.34, "band_gap_eV": 1.8, "gap_is_direct": false, "least_direct_gap_eV": 2.3, "density_g_per_cm3": 5.68, "volume_Å3_per_atom": 10.14, "magnetic_order": "none", "formation_energy_with_spin_orbit_eV_per_atom": -0.353, "band_gap_with_spin_orbit_eV": 1.7, "least_direct_gap_with_spin_orbit_eV": 2.16, "dimensions_of_bonding": 3, "is_polar": false, "nearest_neighbours_Å": {"Os–H": 1.67, "Mg–H": 2.08}, "neighbours": {"Mg": "8 H at 2.08 to 2.44 Å", "Os": "4 H (2 at 1.67 and 2 at 1.70 Å) [OsH₄, with angles of 85, 94 and 169°]", "H1": "1 Os at 1.67 Å and 4 Mg (2 at 2.26 and 2 at 2.44 Å)", "H2": "1 Os at 1.70 Å and 4 Mg (1 at 2.08, 1 at 2.16 and 2 at 2.43 Å)"}, "shortest_distances_of_other_pairs_Å": {"Mg–Os": 2.73, "Mg–Mg": 2.91, "Os–Os": 3.29}, "lowest_mixture_of_other_formulas": [{"formula": "Mg2OsH6", "space_group": "Fm-3m", "share_of_atoms": 0.857, "formation_energy_eV_per_atom": -0.402, "structure_is_from": "the Materials Project"}, {"formula": "Mg3Os2", "space_group": "P4_132", "share_of_atoms": 0.119, "formation_energy_eV_per_atom": -0.109, "structure_is_by_analogy": true}, {"formula": "Mg", "share_of_atoms": 0.024}], "energy_above_that_mixture_meV_per_atom": -3}, "structure": {"cell": {"a": 7.041, "b": 8.384, "c": 4.808}, "sites": [["Mg", "8g", 0.2067, 0.1413, 0.25], ["Os", "4c", 0, 0.8658, 0.25], ["H", "8f", 0, 0.2808, 0.5149], ["H", "8g", 0.2396, 0.8853, 0.25]], "relaxed_in": "r²SCAN", "before_relaxation": {"source": "a calculated one, made by putting other elements into a structure from the Materials Project or the Crystallography Open Database and relaxing it with the learned potential PET-OMat", "space_group": "Cmcm", "cell": {"a": 7.039, "b": 8.483, "c": 4.826}, "sites": [["Mg", "8g", 0.2083, 0.1425, 0.25], ["Os", "4c", 0, 0.869, 0.25], ["H", "8f", 0, 0.2775, 0.513], ["H", "8g", 0.242, 0.8905, 0.25]]}}, "notes_on_the_results": {"notes": ["Through its 8 H, Mg shares faces with 2 Mg and 1 Os, edges with 4 Mg and 2 Os, and corners with 8 Mg and 1 Os. Through its 4 H, Os shares faces with 2 Mg, edges with 4 Mg, and corners with 2 Mg.", "The relaxed crystal is itself among the listed phases, one built by analogy.", "No moments survive from a start with parallel spins.", "The band gap is indirect, from the zone-boundary point k = (0, 1, 0) to a point near k = (0, 1, 0.45). The least direct gap lies at a point near k = (0, 0.37, 0). Here k is in the reciprocal axes of the conventional cell."]}, "run_times": {"relaxation_and_ground_state": ["The learned potential PET-MAD, first guess at the structure, which DFT may not use (14 atoms): 12 s on 4 vCPUs (AMD EPYC).", "r²SCAN single point, 3 runs (14 atoms): from 5 s (36 k-points) to 20 s (288 k-points) on 4 vCPUs (Intel Xeon), summing to 42 s.", "r²SCAN relaxation (14 atoms, 72 k-points, 6 steps): 16 s on 4 vCPUs (Intel Xeon).", "r²SCAN single point with band energies, 3 runs (14 atoms, 72 k-points): from 7 s (bands at 24 k-points) to 16 s (bands at 91 k-points) on 4 vCPUs (Intel Xeon), summing to 32 s.", "r²SCAN+SOC single point with band energies, 2 runs (14 atoms, 36 k-points): 5 s (with a search for the band edges over many further k-points) and 6 s (bands at 12 k-points) on 16 vCPUs (Intel Xeon).", "Together these used 9.7 vCPU-minutes."]}}